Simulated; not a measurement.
{"formula": "TaW2Mo8", "space_group": "C2/m", "property": "optical response and colour of a metal", "method": {"name": "r²SCAN", "program": "dft", "known_error": "In our tests on 21 metals, its reflectance near 633 nm missed the measured one by 4 percentage points in the median, but by 19 to 28 in copper, TiN and AuAl₂, and in an earlier test by 38 in VN."}, "notes": ["The spectrum is that of independent particles, without local fields or spin–orbit coupling. The free electrons' damping isn't calculated, but taken as 0.1 eV. The transitions between bands are smeared by 0.1 eV, and their lifetimes, which would smooth peaks and dips, are left out.", "A reflectance is a flat surface's at normal incidence, and the colour is that of its mirror reflection in daylight. They and ε are means over polarisations. The film is free-standing and has that mean ε, and the sunlight is AM1.5G. The sphere is far smaller than the wavelength, and a value for a range is a mean over photon energy.", "The lowest plasmon is taken as the first energy at which ε₁ rises through zero with an ε₂ under 2, or under 5 if that zero is sharp. The strongest peak of energy loss can lie far higher. Over 8 eV ε₁ often grazes zero, so the plasmon can be many eV wide, and another zero could have counted. Its energy hasn't been tested against measurement."], "structure": {"cell": {"a": 13.048, "b": 4.479, "c": 6.898, "beta": 120.03}, "sites": [["Ta", "2a", 0, 0, 0], ["W", "4i", 0.2718, 0, 0.3632], ["Mo", "4i", 0.0911, 0, 0.4563], ["Mo", "4i", 0.1829, 0, 0.9076], ["Mo", "4i", 0.3619, 0, 0.8167], ["Mo", "4i", 0.4551, 0, 0.2736]], "relaxed_in": "r²SCAN", "starting_structure": "a calculated one from the Alexandria database"}, "values": {"unscreened_plasma_energy_of_free_electrons_eV": 6.86, "least_unscreened_plasma_energy_over_polarisations_eV": 6.55, "polarisation_of_plasmon_and_onset": "none, as they are those of the mean ε", "lowest_plasmon_eV": 10.96, "interband_onset_eV": null, "reflectance_percent": {"450 nm": 59, "550 nm": 57, "633 nm": 60, "650 nm": 61}, "permittivity_at_633_nm": {"ε1": -0.54, "ε2": 30}, "interband_ε2": {"0.5 eV": 56, "0.75 eV": 25, "1 eV": 26, "1.25 eV": 26, "1.5 eV": 30, "2 eV": 29, "3 eV": 24, "5 eV": 23}, "plasmonic_quality_−ε1/ε2_at_633_nm": 0.02, "colour_CIELAB": {"L*": 81, "a*": 2, "b*": -1, "C*": 2}, "sunlight_absorbed_by_an_opaque_piece_percent": 35, "daylight_through_a_10_nm_film_percent": 16, "width_of_hyperbolic_range_eV": 0.0, "absorption_of_a_small_sphere_in_water_um2_per_um3": {"400 to 700 nm": 9.5, "700 to 1350 nm": 4.3}, "mean_interband_ε2_from_800_to_2500_nm": 28}, "ground_state": {"method": "r²SCAN", "program": "dft", "energy_above_hull_meV_per_atom": 4, "magnetic_order": "none"}, "notes_on_the_results": {"notes": ["The free electrons' plasma energy is 6.86 eV (7.2 along b, 6.9 at 53° from c and 6.6 at 23° from a). The mean ε₁ first rises through zero at 1.64 eV, but with an ε₂ of 32 that is too damped to count as a plasmon. The lowest zero that is sharp, or has little loss, is the plasmon at 10.96 eV.", "Up to 8 eV, the mean ε₂ of the transitions between bands has local peaks of 31 at 1.7 eV and 25 at 4.6 eV. It is already over 1 at 0.3 eV, the lowest energy that is looked at, so no onset is given. A clear window, in which it stays under 1 just above the plasmon, is looked for only where the plasmon lies under 5 eV.", "The absorption of a small sphere of it in water has no strong, clear peak between 0.5 and 5 eV, but rises to 22 μm² per μm³ by 5 eV. The sphere's plasmon needs ε₁ near −3.5 and a small ε₂.", "From 1.51 eV to 1.95 eV, ε₁ is negative for one polarisation and positive for another, and that is the widest of several such stretches. But to count as hyperbolic it has to be larger in size than ε₂ in both, and no such range is 0.05 eV wide. Within that stretch it comes nearest at 1.61 eV, where ε is −0.93 + 31i perpendicular to the ab plane and 0.93 + 32i along b."]}, "run_times": {"this_property": ["r²SCAN single point with independent-particle optics (11 atoms, 384 k-points, 186 bands, k·p interpolation between the k-points): 2.1 min on 16 vCPUs (AMD EPYC)."]}}